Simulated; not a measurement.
{"material": "amorphous Sb₁₄Ga₈Se₇₈", "family": "chalcogenide glasses", "design": {"Ge": 0, "As": 0, "Sb": 14, "Si": 0, "Ga": 8, "chalcogens": {"Se": 100}}, "nominal_atomic_percent": {"Sb": 14, "Ga": 8, "Se": 78.0}, "method": "One small cell of this glass, which a learned potential quenched from the melt. r²SCAN-D3 in the DFT code relaxed the atoms without spin, in a cell whose volume the potential had set, and HSE06 was run on the result. A gap lies between a cell's highest filled and lowest empty levels at Γ. The gap without tail states leaves about four orbitals per hundred atoms out of each band. The formation energy is from the elements' crystals, with no correction. The quench is many orders of magnitude faster than any real melt's, and the glass has no hydrogen or pores, so a deposited film may be denser or lighter. This composition may crystallise or unmix when it is really melted. In tests r²SCAN-D3 lowered the potential's resting cells by 20 to 75 meV/atom, so the potential's structures are approximate. No glass with Sb and without Ge was compared with measurements. In such selenides this potential has given Sb four Se at 2.72 Å, where measured Ge–Ga–Sb–Se glasses have three at 2.58 Å, so this network may be its artefact.", "check_against_measurements": "None of these values has been checked against measurements.", "atoms_in_the_cell": {"Ga": 7, "Sb": 11, "Se": 64}, "shows_crystalline_order": false, "formation_energy_ev_per_atom": -0.109, "relaxation": {"converged": true, "steps": 23, "energy_change_ev": -2.515, "largest_force_left_ev_per_angstrom": 0.044}, "structure_from_the_learned_potential": {"cubic_cell_side_angstrom": 13.475, "positions_angstrom": {"Ga": [[2.784, 8.329, 2.48], [9.858, 6.269, 0.914], [4.37, 6.319, 0.196], [13.234, 7.901, 7.866], [12.942, 4.314, 9.483], [6.101, 3.893, 6.186], [4.162, 3.789, 3.183]], "Sb": [[0.798, 10.873, 10.226], [10.491, 2.251, 10.654], [1.642, 11.263, 6.525], [0.305, 7.292, 11.885], [11.505, 1.791, 7.035], [6.68, 7.119, 11.116], [6.951, 7.711, 7.503], [7.897, 13.171, 12.305], [6.499, 3.585, 0.103], [0.545, 3.302, 3.782], [3.391, 5.821, 8.554]], "Se": [[2.012, 7.531, 7.176], [4.765, 4.906, 11.746], [11.649, 6.591, 6.571], [2.398, 3.507, 7.653], [2.146, 6.512, 1.003], [11.643, 4.632, 1.104], [10.295, 1.926, 4.581], [3.104, 10.278, 1.071], [7.855, 5.844, 8.968], [4.869, 6.001, 6.273], [11.392, 1.66, 13.187], [12.094, 7.915, 10.007], [10.78, 8.382, 0.199], [8.856, 6.845, 3.017], [10.266, 12.711, 10.66], [12.934, 1.844, 9.599], [10.973, 4.844, 10.697], [2.439, 4.992, 4.273], [4.952, 8.179, 3.531], [1.353, 5.164, 10.767], [8.378, 5.242, 12.758], [5.375, 2.304, 4.616], [8.278, 9.944, 4.226], [5.41, 8.368, 13.129], [3.474, 2.395, 1.328], [1.204, 12.617, 12.218], [12.848, 8.814, 2.552], [8.384, 12.288, 4.413], [2.758, 11.937, 2.699], [10.612, 12.752, 7.194], [12.932, 4.638, 7.025], [11.481, 12.835, 12.697], [0.951, 0.392, 6.493], [6.988, 12.749, 6.253], [8.399, 4.75, 5.936], [9.468, 2.827, 8.195], [1.186, 2.89, 1.252], [4.535, 9.842, 5.155], [7.635, 2.076, 11.398], [6.471, 0.159, 1.136], [8.482, 12.992, 8.108], [6.352, 12.251, 10.373], [12.079, 12.061, 4.089], [6.087, 2.917, 8.416], [3.948, 1.967, 8.511], [8.52, 9.058, 10.956], [1.079, 8.572, 4.178], [12.53, 5.561, 3.037], [2.193, 8.865, 11.129], [12.732, 11.123, 2.044], [8.663, 4.594, 3.608], [2.033, 1.043, 4.553], [3.346, 13.455, 11.887], [11.803, 0.796, 3.218], [4.721, 11.927, 4.028], [12.851, 10.302, 7.336], [7.826, 1.942, 1.829], [9.092, 9.374, 7.91], [9.941, 9.134, 5.728], [5.689, 5.407, 2.074], [8.681, 9.365, 13.266], [4.695, 11.518, 11.864], [2.842, 11.533, 8.781], [5.235, 8.453, 9.317]]}}, "structure_relaxed_by_dft": {"cubic_cell_side_angstrom": 13.475, "positions_angstrom": {"Ga": [[2.722, 8.294, 2.447], [9.733, 6.272, 1.143], [4.275, 6.341, 0.148], [13.269, 7.983, 7.844], [12.923, 4.483, 9.436], [6.188, 3.707, 6.336], [4.152, 3.649, 3.086]], "Sb": [[1.048, 10.974, 10.12], [10.467, 2.528, 10.594], [1.744, 11.188, 6.281], [0.326, 7.362, 11.868], [11.601, 1.898, 6.939], [6.571, 7.003, 11.171], [6.789, 7.329, 7.497], [8.251, 13.462, 12.384], [6.481, 3.54, 0.015], [0.509, 3.042, 3.67], [3.365, 5.74, 8.561]], "Se": [[2.069, 7.527, 7.26], [4.818, 4.946, 11.69], [11.61, 6.769, 6.573], [2.336, 3.653, 7.02], [2.094, 6.456, 1.017], [11.603, 4.718, 1.118], [10.224, 1.939, 4.464], [2.725, 10.269, 1.054], [7.721, 5.614, 9.152], [4.991, 5.841, 6.257], [10.353, 1.673, 0.355], [12.158, 8.034, 9.977], [10.737, 8.317, 0.318], [8.943, 6.845, 3.33], [10.755, 12.85, 11.12], [12.923, 2.036, 9.532], [10.995, 5.097, 10.68], [2.337, 4.812, 4.2], [4.894, 8.026, 3.498], [1.396, 5.255, 10.635], [8.335, 5.286, 12.87], [5.674, 2.363, 4.436], [8.076, 10.267, 4.256], [5.514, 8.33, 13.162], [3.299, 1.949, 1.582], [1.615, 12.975, 11.839], [12.747, 8.809, 2.766], [8.441, 12.611, 4.408], [2.806, 11.866, 2.83], [11.016, 12.766, 7.252], [12.786, 4.781, 6.999], [11.724, 13.378, 13.154], [0.844, 0.266, 6.391], [7.26, 13.381, 6.237], [8.557, 4.344, 6.091], [9.359, 2.446, 8.209], [1.11, 2.695, 1.175], [4.532, 9.638, 5.179], [7.619, 2.15, 11.178], [6.659, 0.187, 1.099], [8.834, 12.811, 8.058], [6.8, 11.755, 10.942], [11.475, 11.839, 3.67], [5.652, 2.624, 8.444], [3.534, 1.837, 7.872], [8.722, 8.5, 10.851], [1.081, 8.436, 4.195], [12.348, 5.228, 3.256], [2.267, 9.015, 11.353], [12.971, 11.002, 1.988], [7.971, 4.776, 3.806], [2.187, 0.973, 4.594], [3.751, 0.237, 11.412], [11.857, 0.715, 3.372], [4.854, 11.638, 3.93], [12.986, 10.285, 7.141], [7.994, 1.928, 1.873], [8.645, 10.27, 7.935], [9.64, 9.701, 5.931], [5.552, 5.302, 1.962], [8.907, 9.505, 12.908], [4.903, 11.779, 12.254], [3.013, 11.478, 8.563], [5.105, 8.215, 9.304]]}}, "run_times": ["a learned potential's quench at 0.5 K/ps in LAMMPS, 4 melts to a run, 4 runs (400 atoms): 4,687 to 5,397 s each on 4 vCPUs (AMD EPYC, Intel Xeon).", "a learned potential's quench of 6 small cells in LAMMPS (81 atoms): 235 s on 4 vCPUs (AMD EPYC).", "r²SCAN-D3 relaxation, 6 runs (81 to 82 atoms): 291 to 817 s each on 16 vCPUs (Intel Xeon).", "r²SCAN-D3 single point, 6 runs (81 to 82 atoms): 10 to 23 s each on 16 vCPUs (Intel Xeon).", "HSE06 single point, 6 runs (81 to 82 atoms): 53 to 77 s each on 16 vCPUs (Intel Xeon)."]}